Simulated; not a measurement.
{"formula": "ZrW2O8", "space_group": "P2_13", "property": "relaxed structure and ground state", "method": {"name": "vdW-DF-cx", "program": "VASP 6.6.1", "in_general": "The crystal is relaxed with density functional theory in VASP, a plane-wave PAW code, using vdW-DF-cx, a nonlocal van der Waals functional, with spin. DFT starts from a learned potential's guess (PET-MAD or PET-OMat) where that lies near the starting structure, and from the starting structure too where the guess goes far. A few collinear magnetic orders are tried wherever a moment survives, and the relaxation keeps the starting symmetry unless such an order lowers it. All this is at 0 K, for perfectly ordered crystals, without zero-point energy, spin–orbit coupling or a Hubbard U. VASP gives the energies, forces and stresses, and our own optimiser moves the atoms and the cell, with the stress corrected for the finite cutoff."}, "structure": {"cell": {"a": 9.223}, "sites": [["Zr", "4a", 0.2509, 0.2509, 0.2509], ["W", "4a", 0.5929, 0.5929, 0.5929], ["W", "4a", 0.8508, 0.8508, 0.8508], ["O", "4a", 0.4849, 0.4849, 0.4849], ["O", "4a", 0.7415, 0.7415, 0.7415], ["O", "12b", 0.0377, 0.8073, 0.8175], ["O", "12b", 0.0433, 0.3012, 0.1889]], "relaxed_in": "vdW-DF-cx", "starting_structure": "a measured one from the Crystallography Open Database", "before_relaxation": {"space_group": "P2_13", "cell": {"a": 9.155}, "sites": [["Zr", "4a", 0.2515, 0.2515, 0.2515], ["W", "4a", 0.5913, 0.5913, 0.5913], ["W", "4a", 0.8509, 0.8509, 0.8509], ["O", "4a", 0.4833, 0.4833, 0.4833], ["O", "4a", 0.7414, 0.7414, 0.7414], ["O", "12b", 0.0381, 0.8058, 0.82], ["O", "12b", 0.0427, 0.3026, 0.1883]]}}, "values": {"volume_Å3_per_atom": 17.83, "density_g_per_cm3": 4.97, "formation_energy_eV_per_atom": -2.498, "band_gap_eV": 3.66, "least_direct_gap_eV": 3.73, "magnetic_order": "none"}, "measured": ["Measured at an unlisted temperature: a = 9.155 Å (Acta Crystallographica C 51, 2210, 1995; COD 1000396). The relaxed volume is 2.2% larger. In the measured cell, the relaxed fractional coordinates put every atom within 0.03 Å of its measured place."], "notes_on_the_results": {"notes": ["Relaxed ZrW₂O₈: space group P2_13, 44 atoms in the primitive cell, 17.83 Å³ per atom, 4.97 g/cm³", "Neighbours: Zr has 6 O (3 at 2.05 and 3 at 2.11 Å) [ZrO₆ octahedron]. W1 has 5 O (1 at 1.72, 3 at 1.82 and 1 at 2.37 Å). W2 has 4 O (1 at 1.75 and 3 at 1.80 Å) [WO₄ tetrahedron]. O1 has 1 W at 1.72 Å. O2 has 2 W at 1.75 and 2.37 Å (180° apart). O3 and O4 have 1 W at 1.80 to 1.82 Å and 1 Zr at 2.05 to 2.11 Å (W–O–Zr 154 to 173°). The shortest Zr–W distance is 3.78 Å.", "Formation energy: −2.498 eV per atom, from hcp Zr (space group P6_3/mmc), bcc W (space group Im-3m) and O₂ molecules.", "Magnetism: no moments survive from a start with parallel spins.", "Band gap (vdW-DF-cx): 3.66 eV, indirect, from R to a point near k = (0.43, 0, 0). The least direct gap is 3.73 eV, at a point near k = (0.43, 0, 0). Here k is in the reciprocal axes of the conventional cell."]}, "run_times": {"this_calculation": ["The learned potential PET-MAD, first guess at the structure, which DFT may not use (44 atoms): 13 s on 4 vCPUs (Intel Xeon).", "VASP, vdW-DF-cx single point, 2 runs (44 atoms): 5.0 min (2×2×2 k-mesh, spin-polarised, light settings) and 5.1 min (32 k-points) on 32 vCPUs (AMD EPYC).", "The learned potential PET-OMat, finite-difference Hessian to precondition DFT's relaxation (44 atoms): 11 s on 4 vCPUs (AMD EPYC).", "VASP, vdW-DF-cx relaxation (44 atoms, 2×2×2 k-mesh, 6 steps): 18 min on 32 vCPUs (AMD EPYC).", "VASP, vdW-DF-cx single point with band energies (44 atoms, 3×3×3 k-mesh, bands at 87 k-points): 29 min on 32 vCPUs (AMD EPYC).", "Together these used 30 vCPU-hours."]}}